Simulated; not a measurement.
{"formula": "Y2Hf4Al3N3", "space_group": "C2/c", "property": "orbital make-up of the electronic states", "method": {"name": "r²SCAN, with Löwdin's projections of the states", "program": "our DFT code", "known_error": "In our tests on 61 crystals, our DFT code and VASP agreed within 0.05 eV on a centre and 1 point on a share nine times in ten, but another choice of orbitals often changes a share by 10 to 60% of itself, and typically moves a centre by 0.1 eV, or by 0.3 for an early metal's d and 0.7 for a metal's p."}, "notes": ["Our DFT code projects the states on free atoms' orbitals, made orthogonal by Löwdin's method, and our own script averages over energy, so counts and shares are approximate.", "A shell's centre is the mean energy of the middle 80% of its filled states, over all its element's atoms, and its marks are the means around their 10% and 90% points. Its count includes its share of the bonds, so a formally empty shell has one too.", "What a shell has below the lowest energy that is counted, as in the 2s bands of N, O and F, is left out, so its count can be short.", "Energies are from the Fermi level, and states are counted down to −12 eV. A shell may have gaps between its marks, so its centre is a mean and needn't be a level. Weight in a distant band can pull a mark far out, and the centre too.", "Densities of states are of both spins, and are converged to about 5%, except beside narrow peaks and in dips. Those at the Fermi level are averaged over about 0.1 eV, so beside a steep edge they take in its tail.", "The rest of the states lies in shells that aren't named, such as most elements' outer s, or in no orbital, as between the atoms. Most metals' empty p shells aren't projected on, so their neighbours' counts and shares take in part of that weight.", "The d shell of Y is wide enough to take in part of the neighbours' states, so its weight in the filled states and at the Fermi level can be too high.", "These states are calculated without spin–orbit coupling, which would split Hf 5d."], "caution": "The crystal's structure or ground state is in some doubt; see the notes after the results.", "values": {"filled_shells": {"Y 4d": {"electrons_per_atom": 1.9, "centre_eV": -2.57, "lower_mark_eV": -6.0, "upper_mark_eV": -0.4}, "Hf 5d": {"electrons_per_atom": 2.7, "centre_eV": -3.02, "lower_mark_eV": -6.1, "upper_mark_eV": -0.6}, "Al 3p": {"electrons_per_atom": 2.4, "centre_eV": -2.87, "lower_mark_eV": -6.5, "upper_mark_eV": -1.1}, "N 2p": {"electrons_per_atom": 4.0, "centre_eV": -5.17, "lower_mark_eV": -6.3, "upper_mark_eV": -3.9}}, "states_at_the_fermi_level_per_eV_per_atom": 0.38, "mean_states_per_eV_per_atom_in_ranges_from_the_fermi_level": {"−1.5 to 0 eV": 0.4, "−0.3 to 0 eV": 0.32, "0 to 0.3 eV": 0.43, "0 to 1.5 eV": 0.44}, "shares_at_the_fermi_level_percent": {"Hf 5d": 47, "Y 4d": 28, "Al 3p": 10, "N 2p": 5, "the rest": 11}, "states_at_the_fermi_level_per_eV_per_atom_of_its_element": {"Y 4d": 0.63, "Hf 5d": 0.53, "Al 3p": 0.15, "N 2p": 0.069}}, "structure": {"cell": {"a": 9.845, "b": 5.683, "c": 14.728, "beta": 103.06}, "sites": [["Y", "8f", 0.0448, 0.082, 0.8899], ["Hf", "8f", 0.1099, 0.408, 0.0814], ["Hf", "8f", 0.2274, 0.4195, 0.4187], ["Al", "4e", 0, 0.432, 0.25], ["Al", "8f", 0.2424, 0.1571, 0.2509], ["N", "4c", 0.25, 0.25, 0], ["N", "8f", 0.0855, 0.2565, 0.4999]], "relaxed_in": "r²SCAN", "starting_structure": "a calculated one from the Open Quantum Materials Database"}, "ground_state": {"method": "r²SCAN", "program": "our DFT code", "energy_above_hull_meV_per_atom": 24, "magnetic_order": "ferromagnetic", "kind_of_order_is_decided_in_this_method": false}, "notes_on_the_results": {"notes": ["Within 1.5 eV of the Fermi level the density of states, per eV and atom and averaged over about 0.1 eV, is highest (0.80) at −1.45 eV. It stays above half of that from −2.33 to −1.12 eV, which reaches beyond those 1.5 eV. Within 1.5 eV of the Fermi level it is lowest (0.29) at −0.30 eV.", "The remaining notes are on the crystal's structure and ground state.", "The magnetic order is undecided, since no order with opposed spins was tried. DFT often gives a metal weak moments that the real one lacks, so this one's may not be real."]}, "run_times": {"this_property": ["Our DFT code, r²SCAN single point with density of states (24 atoms, 8×8×8 k-mesh, 14×14×14 k-mesh for the density of states, spin-polarised): 9.8 min on 16 vCPUs (AMD EPYC)."]}}